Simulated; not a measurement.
{"formula": "MgO", "space_group": "Fm-3m", "property": "the gap and the moments in a hybrid functional", "method": {"name": "a hybrid functional, starting from the crystal as relaxed in r²SCAN", "program": "dft", "settings": {"hybrid": "r2SCAN0"}, "run_in": "r²SCAN0", "as_run": ["The DFT code calculated the crystal as relaxed in r²SCAN, with no atom moved, in r²SCAN0, which has 25% exact exchange at every range, with the rest of exchange and correlation from r²SCAN."], "in_general": "Bands and any moments are made self-consistent in the hybrid from the ground state's magnetic order, with atoms held and without spin–orbit coupling. The less a crystal screens, the more exact exchange it needs. In our tests against 125 nonmagnetic solids' measured gaps, HSE06 was mostly nearer where PBE0 gave under 5 eV, which averaged 0.5 too wide. PBE0 was nearer above. Beyond 6.5 eV both fell short. The DFT code gives the levels and the moments, and our own scripts find the band edges among them."}, "notes": ["The DFT code calculated the crystal as relaxed in r²SCAN, with no atom moved, in r²SCAN0, which has 25% exact exchange at every range, with the rest of exchange and correlation from r²SCAN."], "structure": {"cell": {"a": 4.204}, "sites": [["Mg", "4a", 0, 0, 0], ["O", "4b", 0.5, 0.5, 0.5]], "relaxed_in": "r²SCAN", "starting_structure": "a measured one from the Crystallography Open Database"}, "values": {"band_gap_by_r²SCAN0_in_eV": 7.88}, "notes_on_the_results": {"notes": ["Band gap (r²SCAN0): 7.88 eV, direct, at Γ. r²SCAN's own gap is 5.68 eV, and direct."]}, "run_times": {"this_calculation": ["r²SCAN0 single point (2 atoms, 7×7×7 k-mesh): 2 s on 16 vCPUs (Intel Xeon)."]}}